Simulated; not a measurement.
{"formula": "C9H6AuClN3PS3", "space_group": "P-1", "property": "orbital make-up of the electronic states", "method": {"name": "r²SCAN+rVV10, with Löwdin's projections of the states", "program": "our DFT code", "known_error": "In our tests on 61 crystals, our DFT code and VASP agreed within 0.05 eV on a centre and 1 point on a share nine times in ten, but another choice of orbitals often changes a share by 10 to 60% of itself, and typically moves a centre by 0.1 eV, or by 0.3 for an early metal's d and 0.7 for a metal's p."}, "notes": ["Our DFT code projects the states on free atoms' orbitals, made orthogonal by Löwdin's method, and our own script averages over energy, so counts and shares are approximate.", "A shell's centre is the mean energy of the middle 80% of its filled states, over all its element's atoms, and its marks are the means around their 10% and 90% points. Its count includes its share of the bonds, so a formally empty shell has one too.", "What a shell has below the lowest energy that is counted, as in the 2s bands of N, O and F, is left out, so its count can be short.", "Energies are from the valence-band top, and states are counted down to −12 eV. A shell may have gaps between its marks, so its centre is a mean and needn't be a level. Weight in a distant band can pull a mark far out, and the centre too.", "The shares of the highest filled and the lowest empty state are means over any states that are degenerate with them. Those within 0.3 eV can differ, since a flatter band nearby can outweigh that state.", "The rest of the states lies in shells that aren't named, such as most elements' outer s, or in no orbital, as between the atoms. Most metals' empty p shells aren't projected on, so their neighbours' counts and shares take in part of that weight.", "These states are calculated without spin–orbit coupling, which would split Au 5d.", "The remaining notes are on the crystal's structure and ground state.", "In a crystal of molecules, the gap in r²SCAN+rVV10 was typically 35 to 45% narrower than by G₀W₀ in our tests."], "values": {"filled_shells": {"Au 5d": {"electrons_per_atom": 9.6, "centre_eV": -2.06, "lower_mark_eV": -4.0, "upper_mark_eV": -0.8}, "C 2p": {"electrons_per_atom": 2.8, "centre_eV": -4.62, "lower_mark_eV": -9.1, "upper_mark_eV": -0.5}, "P 3p": {"electrons_per_atom": 2.6, "centre_eV": -4.96, "lower_mark_eV": -8.8, "upper_mark_eV": -1.6}, "N 2p": {"electrons_per_atom": 3.5, "centre_eV": -3.38, "lower_mark_eV": -8.8, "upper_mark_eV": -1.0}, "H 1s": {"electrons_per_atom": 0.7, "centre_eV": -6.22, "lower_mark_eV": -9.6, "upper_mark_eV": -3.5}, "S 3p": {"electrons_per_atom": 3.7, "centre_eV": -3.32, "lower_mark_eV": -7.7, "upper_mark_eV": -1.0}, "Cl 3p": {"electrons_per_atom": 5.6, "centre_eV": -1.51, "lower_mark_eV": -3.6, "upper_mark_eV": -0.2}}, "shares_within_0.3_eV_of_the_valence_band_top_percent": {"C 2p": 45, "Cl 3p": 25, "Au 5d": 13, "S 3p": 5, "N 2p": 2, "P 3p": 2, "the rest": 7}, "shares_within_0.3_eV_of_the_conduction_band_bottom_percent": {"C 2p": 46, "S 3p": 20, "N 2p": 18, "P 3p": 5, "the rest": 11}, "shares_of_the_highest_filled_state_percent": {"Cl 3p": 44, "Au 5d": 22, "C 2p": 15, "P 3p": 3, "S 3p": 3, "N 2p": 2, "the rest": 11}, "shares_of_the_lowest_empty_state_percent": {"C 2p": 47, "S 3p": 20, "N 2p": 18, "P 3p": 3, "the rest": 11}}, "structure": {"cell": {"a": 8.45, "b": 8.598, "c": 9.496, "alpha": 91.24, "beta": 98.21, "gamma": 105.45}, "sites": [["Au", "2i", 0.0584, 0.4833, 0.3034], ["C", "2i", 0.0211, 0.0675, 0.1763], ["C", "2i", 0.1663, 0.861, 0.1868], ["C", "2i", 0.1772, 0.1128, 0.1392], ["C", "2i", 0.2866, 0.634, 0.0394], ["C", "2i", 0.299, 0.1267, 0.5419], ["C", "2i", 0.335, 0.4843, 0.8687], ["C", "2i", 0.3638, 0.2863, 0.5193], ["C", "2i", 0.4108, 0.6329, 0.8257], ["C", "2i", 0.4292, 0.7465, 0.3256], ["P", "2i", 0.2311, 0.6789, 0.2095], ["N", "2i", 0.2584, 0.9954, 0.1455], ["N", "2i", 0.2654, 0.4851, 0.9895], ["N", "2i", 0.4828, 0.6431, 0.4056], ["H", "2i", 0.066, 0.8613, 0.82], ["H", "2i", 0.1815, 0.0455, 0.4944], ["H", "2i", 0.2343, 0.2315, 0.1051], ["H", "2i", 0.304, 0.3581, 0.4488], ["H", "2i", 0.3278, 0.3706, 0.8138], ["H", "2i", 0.4689, 0.6603, 0.7316], ["S", "2i", 0.0246, 0.1274, 0.7781], ["S", "2i", 0.3952, 0.7809, 0.9404], ["S", "2i", 0.4339, 0.0618, 0.6622], ["Cl", "2i", 0.1073, 0.7183, 0.5826]], "relaxed_in": "r²SCAN+rVV10", "starting_structure": "a measured one from the Crystallography Open Database"}, "ground_state": {"method": "r²SCAN+rVV10", "program": "our DFT code", "energy_above_hull_meV_per_atom": 363, "magnetic_order": "none"}, "run_times": {"this_property": ["Our DFT code, r²SCAN+rVV10 single point with density of states (48 atoms, 3×3×3 k-mesh, 294-point k-mesh for the density of states): 2.0 min on 16 vCPUs (AMD EPYC)."]}}